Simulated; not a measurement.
{"formula": "Sc3Co2Ga9", "space_group": "Immm", "property": "magnetic moments under pressure", "method": {"name": "r²SCAN, from cells of slightly less and more volume with the shape and atoms relaxed, at 0 K", "program": "dft", "known_error": "In our tests of r²SCAN on three strongly magnetic metals, the net moment's fall with pressure was within 12% of the measured one in two of them, but three times too small in YFe₂, and in 29 crystals whose d ln m/d ln V was 1 or more, another meta-GGA found no magnetic order in half, and typically differed by a factor of two in the rest."}, "notes": ["The remaining notes are on the crystal's structure and ground state.", "r²SCAN puts the magnetic metals Cr, Fe and Co too low in energy beside many of their compounds, so one that has been made can seem unstable, most of all where that element is among its competing phases.", "r²SCAN can give a metal moments that are too large, or that the real one lacks, and can choose the wrong order."], "values": {"log_moment_slope_with_log_volume": 3.32, "hydrostatic_bulk_modulus_GPa": 105}, "structure": {"cell": {"a": 4.048, "b": 9.271, "c": 11.744}, "sites": [["Sc", "2a", 0, 0, 0], ["Sc", "4i", 0, 0, 0.3027], ["Co", "4h", 0, 0.169, 0.5], ["Ga", "2d", 0.5, 0, 0.5], ["Ga", "8l", 0, 0.2864, 0.1339], ["Ga", "8l", 0, 0.3659, 0.3524]], "relaxed_in": "r²SCAN", "starting_structure": "a calculated one from the Alexandria database"}, "ground_state": {"method": "r²SCAN", "program": "dft", "energy_above_hull_meV_per_atom": 32, "magnetic_order": "antiferromagnetic"}, "notes_on_the_results": {"notes": ["With 2% less and more volume (steps of 0.02 in ln V), and the shape and atoms relaxed, in the same magnetic order, the pressure changes by +2.20 and −2.00 GPa, which is a bulk modulus of 105 GPa. Each 1% of volume changes a by 0.27%, b by 0.37% and c by 0.37%.", "The integral of the spin density's size, which is 0.19 μB per atom, changes by −6.67% when squeezed and by +6.60% when stretched, so d ln m/d ln V is 3.32."]}, "run_times": {"this_property": ["r²SCAN relaxation in a fixed cell, 7 runs (28 atoms, 225 k-points, spin-polarised): from 79 s (2 steps) to 6.9 min (4 steps) on 16 vCPUs, summing to 26 min."]}}